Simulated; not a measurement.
{"formula": "AgAlSe2", "space_group": "P3m1", "property": "phonon spectrum", "method": {"name": "harmonic phonons by finite displacements in r²SCAN", "program": "The DFT code for the forces and phonopy 4.13 for the interpolation, with our own scripts for the force constants and sums", "known_error": "In our tests of r²SCAN on insulators without moments, the highest optical frequency at Γ, without any longitudinal shift, was typically 1.3% from the measured one (91 crystals) and the entropy at 298 K 1.2% (62), with nine in ten within about 6 and 4%, but one soft polar mode was 30% too low."}, "notes": ["The force constants are from frozen waves at 8 distinct wavevectors, on a superlattice that is at least 14 Å across.", "The LO–TO splitting is from Born charges and ε∞ found by perturbation theory with r²SCAN.", "The optical frequencies at Γ are without the shift of the longitudinal modes.", "The sums over the modes are given whether or not the crystal survives to each temperature, and leave out anharmonicity and thermal expansion.", "An instability between the calculated wavevectors could be missed, as could a weak one to a uniform strain.", "The Debye temperature is that of a Debye spectrum with the same mean frequency, and can lie far from the usual one, which rests on the sound waves.", "The dispersion's lines are in the reciprocal axes of the conventional cell, and run from Γ up to the wave that doubles the primitive cell. A point with * is interpolated, which is least sure for the lowest branches, and can make a real mode imaginary. At ζ = 0 the longitudinal modes have their shift for that direction.", "The remaining notes are on the crystal's structure and ground state.", "r²SCAN puts Cu's and Ag's filled d levels too high, so such a compound's gap is typically 0.6 to 1.1 eV too narrow, and can close."], "values": {"has_imaginary_modes": false, "highest_frequency_cm-1": 385, "optical_frequencies_at_gamma_cm-1": [42, 42, 103, 103, 154, 216, 259, 259, 362], "highest_longitudinal_frequency_at_gamma_cm-1": 385, "frequencies_at_zone_boundary_cm-1": {"L": [12, 26, 84, 99, 111, 121, 147, 184, 209, 239, 255, 343], "A": [19, 19, 49, 49, 94, 94, 104, 120, 222, 262, 262, 385], "M": [20, 23, 97, 98, 105, 125, 141, 178, 213, 238, 258, 347]}, "dispersion_cm-1": {"(ζ, 0, 0)": {"ζ = 0": [0, 0, 0, 42, 52, 103, 116, 154, 215, 259, 338, 362], "ζ = 1/8*": [19, 23, 41, 50, 75, 106, 128, 158, 213, 257, 327, 346], "ζ = 1/4": [25, 27, 60, 73, 109, 124, 136, 172, 207, 255, 270, 347], "ζ = 3/8*": [20, 24, 84, 91, 107, 129, 153, 169, 211, 239, 257, 348], "ζ = 1/2": [20, 23, 97, 98, 105, 125, 141, 178, 213, 238, 258, 347]}, "(ζ, ζ, 0)": {"ζ = 0": [0, 0, 0, 42, 52, 103, 116, 154, 215, 259, 338, 362], "ζ = 1/6*": [22, 31, 66, 91, 122, 132, 133, 167, 205, 246, 282, 330], "ζ = 1/4": [20, 29, 88, 119, 124, 149, 154, 162, 204, 231, 277, 309], "ζ = 1/3*": [18, 30, 92, 120, 137, 161, 164, 164, 202, 218, 282, 291], "ζ = 1/2": [20, 23, 97, 98, 105, 125, 141, 178, 213, 238, 258, 347]}, "(0, 0, ζ)": {"ζ = 0": [0, 0, 0, 42, 42, 103, 103, 163, 216, 259, 259, 385], "ζ = 1/8*": [9, 9, 30, 42, 42, 102, 102, 159, 217, 259, 259, 385], "ζ = 1/4*": [16, 16, 44, 44, 60, 99, 99, 149, 219, 260, 260, 385], "ζ = 3/8*": [19, 19, 47, 47, 86, 96, 96, 133, 221, 261, 261, 385], "ζ = 1/2": [19, 19, 49, 49, 94, 94, 104, 120, 222, 262, 262, 385]}}, "density_of_states": {"bin_width_cm-1": 20, "percent_of_modes": [6, 11, 2, 5, 7, 12, 9, 8, 7, 1, 8, 5, 5, 4, 2, 2, 4, 2, 0, 0]}, "mean_frequency_cm-1": 152, "mean_frequency_by_element_cm-1": {"Ag": 58, "Al": 253, "Se": 149}, "debye_temperature_of_the_mean_frequency_K": 292, "widest_gap_cm-1": 13, "branch_groups": [{"branches": 8, "range_cm-1": [0, 184], "kinetic_energy_percent": {"Se": 58, "Ag": 35}}, {"branches": 4, "range_cm-1": [197, 385], "kinetic_energy_percent": {"Al": 62, "Se": 34}}], "zero_point_energy_meV_per_atom": 28.3, "vibrational_free_energy_meV_per_atom": {"50 K": 26, "100 K": 19, "200 K": -6, "298 K": -43, "600 K": -199, "1000 K": -464}, "vibrational_entropy_J_per_K_mol_atoms": {"50 K": 8.5, "100 K": 17.6, "200 K": 31.2, "298 K": 40.4, "600 K": 57.2, "1000 K": 69.9}, "isochoric_heat_capacity_J_per_K_mol_atoms": {"50 K": 9.6, "100 K": 16.7, "200 K": 22.0, "298 K": 23.5, "600 K": 24.6, "1000 K": 24.8}, "isochoric_specific_heat_at_298_K_J_per_g_K": 0.321, "mean_on_site_force_constant_N_per_m": {"Ag": 41, "Al": 111, "Se": 119}, "rms_displacement_along_one_axis_at_298_K_Å": {"Ag": 0.311, "Al": 0.115, "Se": 0.099}, "rms_displacement_along_one_axis_at_0_K_Å": {"Ag": 0.072, "Al": 0.055, "Se": 0.042}, "rms_displacement_by_axis_at_298_K_Å": {"Ag": {"c": 0.099, "perpendicular to c": 0.375}, "Al": {"c": 0.129, "perpendicular to c": 0.107}, "Se": {"c": 0.105, "perpendicular to c": 0.096}}}, "structure": {"cell": {"a": 3.724, "c": 7.131}, "sites": [["Ag", "1a", 0, 0, 0], ["Al", "1b", "1/3", "2/3", 0.4596], ["Se", "1a", 0, 0, 0.6438], ["Se", "1c", "2/3", "1/3", 0.2499]], "relaxed_in": "r²SCAN", "starting_structure": "a calculated one from the Alexandria database"}, "ground_state": {"method": "r²SCAN", "program": "dft", "energy_above_hull_meV_per_atom": 96, "magnetic_order": "none"}, "notes_on_the_results": {"notes": ["The zone's boundary is listed only where a wave doubles the cell. The softest mode there has 95% of its kinetic energy on Ag, and moves the atoms mostly perpendicular to c. Ag moves furthest.", "The remaining notes are on the crystal's structure and ground state.", "The crystal lies 96 meV per atom above another structure of this formula, a measured one (COD 1509160) in space group I-42d."]}, "run_times": {"this_property": ["r²SCAN single point, 9 runs (4 atoms, 576 k-points): 12 to 27 s each on 4 vCPUs (AMD EPYC), summing to 3.5 min.", "r²SCAN single point, 48 runs: from 11 s (8 atoms, 288 k-points) to 46 s (16 atoms, 144 k-points) on 16 vCPUs, summing to 19 min.", "r²SCAN DFPT permittivity and Born charges with their ground state (4 atoms, 196 k-points, 600-point k-mesh for the density and further k-points of its own for the field's response): 51 s on 4 vCPUs (AMD EPYC).", "phonopy, phonon spectrum and thermal properties from given force constants (4 atoms): 2 s on 4 vCPUs (AMD EPYC).", "phonopy, phonon density of states from given force constants (4 atoms): 2 s on 4 vCPUs (AMD EPYC).", "phonopy, phonon dispersion from given force constants (4 atoms): 1 s on 4 vCPUs (AMD EPYC).", "Together these used 5.4 vCPU-hours."]}}